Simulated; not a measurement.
{"formula": "Mg2CuGa8", "space_group": "P4/mmm", "property": "relaxed structure and formation energy", "method": {"name": "r²SCAN", "program": "dft", "known_error": "On alloys and other crystals with few anions or none in our tests, it missed measured formation enthalpies by 0.05 eV per atom and volumes by 1.5% on average. Its competing phases and elements may have used any of our builds. Put on one zero, their energies agreed within 0.13 meV per atom in nine of ten, but about one magnetic run in fifty ended in another state."}, "notes": ["A learned potential took the relaxation's first steps, and DFT finished it. No distortion of lower symmetry was looked for, except any that an order of spins or orbitals brings, so the crystal may be unstable against one.", "The hull is built from a list of measured and predicted phases of these elements, in the same method. Most of those were relaxed by a learned potential and then loosely by DFT, which in a few left the potential's cell as it was.", "In our tests the cohesive energies of 22 transition metals missed by 0.4 eV per atom on average, and a compound carries its elements' errors in proportion.", "The states at the Fermi level are averaged over about 0.1 eV.", "A label such as Ga1 counts that element's sites, in the structure's order.", "The formation energy is relative to hcp Mg, fcc Cu and α-Ga.", "Our list of phases has no other structure of this formula, so none was compared."], "structure": {"cell": {"a": 4.182, "c": 10.903}, "sites": [["Mg", "2g", 0, 0, 0.3154], ["Cu", "1a", 0, 0, 0], ["Ga", "2e", 0, 0.5, 0.5], ["Ga", "2h", 0.5, 0.5, 0.3038], ["Ga", "4i", 0, 0.5, 0.1286]], "relaxed_in": "r²SCAN", "before_relaxation": {"source": "a calculated one from the Alexandria database", "space_group": "P4/mmm", "cell": {"a": 4.336, "c": 10.645}, "sites": [["Mg", "2g", 0, 0, 0.3129], ["Cu", "1a", 0, 0, 0], ["Ga", "2e", 0, 0.5, 0.5], ["Ga", "2h", 0.5, 0.5, 0.3076], ["Ga", "4i", 0, 0.5, 0.1303]]}}, "values": {"formation_energy_eV_per_atom": -0.033, "energy_above_hull_meV_per_atom": 82, "cohesive_energy_eV_per_atom": 2.76, "band_gap_eV": 0.0, "states_at_fermi_level_per_eV_per_atom": 0.35, "unenhanced_sommerfeld_coefficient_mJ_per_K2_per_mol_of_atoms": 0.82, "density_g_per_cm3": 5.84, "volume_Å3_per_atom": 17.33, "magnetic_order": "none", "dimensions_of_bonding": 3, "is_polar": false, "nearest_neighbours_Å": {"Cu–Ga": 2.52, "Ga–Ga": 2.8, "Mg–Ga": 2.9}, "neighbours": {"Mg": "12 Ga (4 at 2.90, 4 at 2.92 and 4 at 2.96 Å) [cuboctahedron]", "Cu": "8 Ga at 2.52 Å [cube]", "Ga1": "4 Mg at 2.90 Å and 8 Ga (4 at 2.96 and 4 at 2.99 Å) [cuboctahedron]", "Ga2": "8 Ga (4 at 2.83 and 4 at 2.99 Å) and 4 Mg at 2.96 Å [cuboctahedron]", "Ga3": "2 Cu at 2.52 Å (112° apart), 7 Ga (1 at 2.80, 2 at 2.83 and 4 at 2.96 Å) and 2 Mg at 2.92 Å"}, "shortest_distances_of_other_pairs_Å": {"Mg–Cu": 3.44}, "lowest_mixture_of_other_formulas": [{"formula": "Mg2Ga5", "space_group": "I4/mmm", "share_of_atoms": 0.636, "formation_energy_eV_per_atom": -0.137, "structure_is_from": "the Materials Project"}, {"formula": "CuGa2", "space_group": "Fm-3m", "share_of_atoms": 0.273, "formation_energy_eV_per_atom": -0.099, "structure_is_by_analogy": true}, {"formula": "Ga", "share_of_atoms": 0.091}], "energy_above_that_mixture_meV_per_atom": 82}, "notes_on_the_results": {"notes": ["The CuGa₂ in the mixture lies 21 meV per atom below a measured form, which is in space group P4/mmm (COD 1524302).", "The relaxed crystal is itself among the listed phases, one from Alexandria.", "No moments survive from a start with parallel spins."]}, "run_times": {"relaxation_and_ground_state": ["The learned potential PET-MAD, first guess at the structure, which DFT may not use (11 atoms): 18 s on 4 vCPUs (AMD EPYC).", "r²SCAN single point, 4 runs (11 atoms): from 11 s (50 k-points, spin-polarised) to 20 s (432 k-points) on 4 vCPUs (AMD EPYC), summing to 61 s.", "r²SCAN relaxation, 2 runs (11 atoms): 8 s (196 k-points, 5 steps) and 15 s (432 k-points, 7 steps) on 16 vCPUs (AMD EPYC).", "r²SCAN single point with band energies (11 atoms, 256 k-points, bands at 115 k-points): 9 s on 16 vCPUs (AMD EPYC).", "Together these used 14 vCPU-minutes."]}}